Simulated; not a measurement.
{"formula": "Ag6TcBr12", "space_group": "R-3", "property": "magnetic ground state among collinear orders", "method": {"name": "r²SCAN+rVV10", "program": "dft", "known_error": "On oxides and halides that come out as metals without a U in our tests, it told rightly whether a magnet has a net moment or is an antiferromagnet in 25 of 44, and gave moments to 32 of 38 that have no magnetic order. Its competing phases and elements may have used any of our builds. Put on one zero, their energies agreed within 0.13 meV per atom in nine of ten, but about one magnetic run in fifty ended in another state."}, "notes": ["The moments are spins alone, and a site's is that within a sphere whose radius is about 0.4 of its atom's shortest bond. That holds only a third to three quarters of a 4d or 5d ion's spin.", "A label such as Br1 counts that element's sites, in the structure's order.", "Without a U, r²SCAN+rVV10 can turn an insulating oxide or halide with moments into a metal.", "r²SCAN+rVV10 can give a metal moments that are too large, or that the real one lacks, and can choose the wrong order."], "caution": "Some of these results are doubtful; see the notes after them.", "structure": {"cell": {"a": 11.862, "c": 12.451}, "sites": [["Ag", "18f", 0.0222, 0.2607, 0.6293], ["Tc", "3a", 0, 0, 0], ["Br", "18f", 0.0113, 0.1994, 0.3808], ["Br", "18f", 0.0184, 0.1793, 0.8816]], "relaxed_in": "r²SCAN+rVV10", "starting_structure": "a calculated one from the Alexandria database"}, "values": {"magnetic_order": "antiferromagnetic", "kind_of_order_is_decided_in_this_method": true, "net_moment_μB_per_formula_unit": 0.0, "site_moments_μB": {"Ag": [0.07, -0.07], "Tc": [2.02, -2.02], "Br1": [0.07, -0.07]}, "list_of_orders": [{"order": "the ground state's order (spins opposed in all of the Tc–Tc pairs at 8.01 Å)", "energy_meV_per_magnetic_atom": -7.5}, {"order": "parallel spins", "energy_meV_per_magnetic_atom": 0}, {"order": "spins opposed in 1/3 of the Tc–Tc pairs at 8.01 Å", "energy_meV_per_magnetic_atom": 22}, {"order": "no moments", "energy_meV_per_magnetic_atom": 828}]}, "ground_state": {"method": "r²SCAN+rVV10", "program": "dft", "energy_above_hull_meV_per_atom": 26}, "notes_on_the_results": {"notes": ["By their coarse meshes of k-points, the list's energies can be several meV off.", "The crystal's relaxation moved far from the starting structure.", "The crystal's strongest bonds, judged by their lengths, formed layers before its relaxation, and now form a three-dimensional network.", "Spins are opposed in all of the Tc–Tc pairs at 8.01 Å and in none at 10.76 Å. The spins form alternating (001) layers, 4.2 Å apart. With its spins parallel, the net moment is 1.51 μB per formula unit, which counts the spin outside the spheres too.", "This is the lowest state found from 19 collinear starts. The list's distances and energies, per Tc, are from rougher runs with fewer k-points, on the structure relaxed from parallel spins. With the two compared states relaxed and with the full k-points, this state lies 5.6 meV per Tc below parallel spins.", "The ground state's Fermi level lies about 0.2 eV below a gap of about 0.8 eV, with 4 holes between them for every 38 atoms."]}}